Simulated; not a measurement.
{"conductor": "Ru (hcp)", "space_group": "P6_3/mmc (194)", "shape": "a free-standing (11-20) film", "atoms_in_the_bare_cut's_repeat": "Ru10", "cover_on_the_upper_face": "N", "nominal_thickness_nm_at_r²SCAN's_lattice": 0.68, "series": ["The (11-20) films of Ru (hcp), with N on the upper face", "Covers on the 0.68 nm (11-20) film of Ru (hcp)"], "about": "The ballistic conductance counts the channels that are open along the current, with the atoms at rest. It's the most that this perfect periodic structure could pass, with ideal contacts, and isn't a resistivity: a real line conducts far less once it's longer than a mean free path, and roughness can scatter its surface's states most.", "method": "Plane-wave PAW DFT in VASP, in r²SCAN, PBEsol and RPBE, at 450 eV, with the datasets N and Ru_pv, about 13 Å of vacuum and no dipole correction. The structure is r²SCAN's, and in PBEsol and RPBE it's scaled evenly to that method's own bulk volume, without being relaxed again. The self-consistent run, which gives the work function, has a Gaussian smearing of 0.06 eV, and k-points that span 60 Å or more. In its fixed potential we took the bands and their slopes at 220 k-points in r²SCAN. Our own script then continued each level linearly across its cell of that mesh, found the chemical potential at 300 K, and averaged the number of open channels over the electrons' energies. The bulk's values are calculated likewise, along the same direction. The nominal thickness is that of a layer that holds the conductor's atoms at the bulk's mean volume for an atom. The adsorption energy is over the bare film and half of a molecule of N2, at 0 K and with no zero-point energy, so a negative one binds. 1 fΩ m² is 10⁻¹⁵ Ω m², and one quantum is 77.5 µS.", "structure_found_by": "It's a flat cut through the crystal. It keeps r²SCAN's bulk lattice along its plane, in the shortest repeat. PBEsol relaxed all its atoms, both as cut and from a shaken start with no symmetry. The shaken one ended no lower, to within 5 meV, so r²SCAN then relaxed the other. Longer repeats and other packings weren't searched, so it needn't be the lowest form, and a real film might reconstruct or break up. One N atom in each repeat was then set on the upper face at 6 places in turn, and the whole film was shaken and relaxed in PBEsol. Those ended up to 0.95 eV apart, and r²SCAN relaxed the lowest, in any symmetry that it nearly had and that cost it no energy. Other coverages, other orders and starts beneath the face weren't tried. The cover has one atom in each repeat of the bare film, or 5.0 per nm². It's perfectly ordered, so it changes the bands but scatters nothing. Its atoms lie 4.3 Å apart, in rows that are 4.7 Å apart and run at 0° to [0001] and 90° to [1-100]. r²SCAN's relaxation has 0.1 eV of smearing, and k-points that span 40 Å or more. With those it also tried a start with parallel moments and one with mixed signs. The cell is 0.090 eV lower with moments, so it was relaxed again with them, and the other methods start from those. Each method's final run also started from larger moments, whose state is taken, with no further relaxation, if it's over 3 meV lower. Another magnetic order may be lower still. The bare film, with which it's compared, is magnetic.", "tests": "Our sums gave free electrons' exact conductance within 1% in one, two and three dimensions, but they can miscount at a node or a small gap, usually upwards, unless the mesh there is very fine. Several metals' bulk conductances are within about 1% of those that a second code, our DFT code, gave by another method, and CoSi's and CuAl2's within 3%. A finer mesh moved most tested bulks' by at most about 1%. In seven films, of Cu, Ru, Mo, NiAl, MoP, CoSi and NbAs, a cutoff of 600 eV, 5 Å more vacuum, denser k-points or a finer mesh for the bands moved r²SCAN's conductance by at most 1.1%, its excess energy by 0.4% and its work function by 0.03 eV (0.7%). ", "lab_check": "The conductance hasn't been checked against measurements. The work functions missed our check, on 24 clean faces of ten elements, in films of 1.5 nm or more, against Derry, Kern and Worth's recommended values (as arXiv:1902.07811 quotes them). On average r²SCAN's were 0.28 eV (5.9%) off, PBEsol's 0.20 eV (4.2%) and RPBE's 0.41 eV (8.7%), mostly too low, where our mark was 5%. Their changes between faces were 38 to 43% off, against a mark of 35%, though about 89% had the right sign.", "doubts": ["Some of these results are doubtful; see the notes after them."], "results": {"r²SCAN": {"ballistic_conductance_along": {"[0001]": {"in_quanta_of_2e2_over_h_per_nm_of_width": 8.49, "per_area_of_the_cross_section_per_fOhm_m2": 0.971, "the_bulk's_per_fOhm_m2": 1.68, "over_the_bulk's": 0.578, "over_the_bare_film's": 0.875, "quanta_with_the_chemical_potential_shifted_by_eV": {"-0.2": 7.76, "-0.1": 8.33, "+0.1": 7.76, "+0.2": 7.36}, "percent_in_the_up_spin": 55, "conductivity_over_the_bulk's_if_all_states_had_one_lifetime": 0.224}, "[1-100]": {"in_quanta_of_2e2_over_h_per_nm_of_width": 5.85, "per_area_of_the_cross_section_per_fOhm_m2": 0.669, "the_bulk's_per_fOhm_m2": 1.41, "over_the_bulk's": 0.476, "over_the_bare_film's": 0.964, "quanta_with_the_chemical_potential_shifted_by_eV": {"-0.2": 6.11, "-0.1": 5.84, "+0.1": 5.4, "+0.2": 5.87}, "percent_in_the_up_spin": 53, "conductivity_over_the_bulk's_if_all_states_had_one_lifetime": 0.143}}, "density_of_states_at_the_chemical_potential_per_eV_and_atom_of_the_conductor": 1.22, "the_bulk's_density_of_states": 0.771, "mean_of_the_two_faces'_work_functions_eV": 4.71, "adsorption_energy_eV_per_atom": -0.52, "moments_in_the_atoms'_spheres_muB": {"least": -0.16, "most": 1.05, "sum": 1.89}}, "PBEsol": {"lengths_scaled_by": 0.9942, "ballistic_conductance_along": {"[0001]": {"in_quanta_of_2e2_over_h_per_nm_of_width": 8.56, "per_area_of_the_cross_section_per_fOhm_m2": 0.985, "the_bulk's_per_fOhm_m2": 1.69, "over_the_bulk's": 0.582, "over_the_bare_film's": 0.689, "quanta_with_the_chemical_potential_shifted_by_eV": {"-0.2": 9.66, "-0.1": 8.4, "+0.1": 9.53, "+0.2": 8.93}, "conductivity_over_the_bulk's_if_all_states_had_one_lifetime": 0.224}, "[1-100]": {"in_quanta_of_2e2_over_h_per_nm_of_width": 5.97, "per_area_of_the_cross_section_per_fOhm_m2": 0.687, "the_bulk's_per_fOhm_m2": 1.42, "over_the_bulk's": 0.485, "over_the_bare_film's": 0.837, "quanta_with_the_chemical_potential_shifted_by_eV": {"-0.2": 6.31, "-0.1": 5.45, "+0.1": 7.36, "+0.2": 6.59}, "conductivity_over_the_bulk's_if_all_states_had_one_lifetime": 0.159}}, "density_of_states_at_the_chemical_potential_per_eV_and_atom_of_the_conductor": 1.25, "the_bulk's_density_of_states": 0.777, "mean_of_the_two_faces'_work_functions_eV": 4.82, "adsorption_energy_eV_per_atom": -0.89, "moments_in_the_atoms'_spheres_muB": "none"}, "RPBE": {"lengths_scaled_by": 1.0099, "ballistic_conductance_along": {"[0001]": {"in_quanta_of_2e2_over_h_per_nm_of_width": 8.19, "per_area_of_the_cross_section_per_fOhm_m2": 0.928, "the_bulk's_per_fOhm_m2": 1.65, "over_the_bulk's": 0.563, "over_the_bare_film's": 0.69, "quanta_with_the_chemical_potential_shifted_by_eV": {"-0.2": 9.1, "-0.1": 8.75, "+0.1": 8.62, "+0.2": 8.14}, "percent_in_the_up_spin": 56, "conductivity_over_the_bulk's_if_all_states_had_one_lifetime": 0.226}, "[1-100]": {"in_quanta_of_2e2_over_h_per_nm_of_width": 5.92, "per_area_of_the_cross_section_per_fOhm_m2": 0.671, "the_bulk's_per_fOhm_m2": 1.38, "over_the_bulk's": 0.485, "over_the_bare_film's": 0.751, "quanta_with_the_chemical_potential_shifted_by_eV": {"-0.2": 6.31, "-0.1": 6.08, "+0.1": 6.3, "+0.2": 6.49}, "percent_in_the_up_spin": 56, "conductivity_over_the_bulk's_if_all_states_had_one_lifetime": 0.162}}, "density_of_states_at_the_chemical_potential_per_eV_and_atom_of_the_conductor": 1.26, "the_bulk's_density_of_states": 0.845, "mean_of_the_two_faces'_work_functions_eV": 4.55, "adsorption_energy_eV_per_atom": -0.22, "moments_in_the_atoms'_spheres_muB": {"least": -0.04, "most": 0.43, "sum": 0.8}}}, "agreement_on_the_conductance_per_area": {"[0001]": {"range_across_methods_as_percent_of_their_mean": 6, "it_is": "below the bulk's in every method"}, "[1-100]": {"range_across_methods_as_percent_of_their_mean": 3, "it_is": "below the bulk's in every method"}}, "inside_the_film": {"about": "In r²SCAN. The shares of the conductance along [0001] weigh each state by its projections on the atoms' spheres, which favour d orbitals.", "layers": 5, "spacings_of_the_top_layers_in_the_bulk_and_here_A": [[1.354, 1.269], [1.354, 1.377], [1.354, 1.333]], "the_cover": {"atoms_per_nm2": 5.0, "height_over_the_conductor's_highest_atom_A": 0.39, "bonds_within_1.25_times_its_shortest_A": {"Ru": [1.95, 1.95, 2.11, 2.11]}, "percent_of_the_conductance": 1.7}, "percent_of_the_conductance_by_layer_from_the_top": [["Ru2", 23.8], ["Ru2", 15.1], ["Ru2", 17.8], ["Ru2", 17.1], ["Ru2", 24.5]]}, "structure_in_r²SCAN": {"repeat_A": [[4.2646, 0.0, 0.0], [0.0, 4.6915, 0.0]], "currents'_directions": {"[0001]": [1.0, 0.0, 0.0], "[1-100]": [0.0, 1.0, 0.0]}, "atoms_A": [["Ru", 3.207, 0.765, 7.603], ["Ru", 1.068, -0.761, 7.603], ["Ru", 3.22, 3.087, 8.866], ["Ru", 1.054, 1.608, 8.866], ["Ru", 3.186, 0.757, 10.199], ["Ru", 1.089, -0.753, 10.199], ["Ru", 3.21, 3.102, 11.576], ["Ru", 1.064, 1.594, 11.576], ["Ru", 3.165, 0.784, 12.845], ["Ru", 1.109, -0.78, 12.845], ["N", 0.005, 2.348, 13.236]], "their_moments_muB": [1.06, 1.06, 0.04, 0.04, 0.02, 0.02, -0.03, -0.03, -0.16, -0.16, 0.01]}, "notes_on_the_results": {"doubts": ["It has moments in r²SCAN, unlike the bulk in these runs. r²SCAN tends to overestimate a metal's moments, so they may be too large or spurious.", "The methods differ by over half on the largest moment, which is part of their spread."]}, "run_times": ["r²SCAN relaxation of a bulk crystal, in VASP, 2 runs (2 atoms): 24 to 67 s each on 16 vCPUs (AMD EPYC).", "r²SCAN bands of a bulk crystal, in VASP (2 atoms): 178 s on 16 vCPUs (AMD EPYC).", "PBEsol relaxation of a bulk crystal, in VASP, 2 runs (2 atoms): 9 to 29 s each on 16 vCPUs (AMD EPYC).", "PBEsol bands of a bulk crystal, in VASP (2 atoms): 74 s on 16 vCPUs (AMD EPYC).", "RPBE relaxation of a bulk crystal, in VASP, 2 runs (2 atoms): 18 to 44 s each on 16 vCPUs (AMD EPYC, Intel Xeon).", "RPBE bands of a bulk crystal, in VASP (2 atoms): 67 s on 16 vCPUs (AMD EPYC).", "PBEsol relaxation of a film, in VASP, 9 runs (10 to 11 atoms): 74 to 1,521 s each on 16 vCPUs (AMD EPYC, Intel Xeon).", "r²SCAN relaxation of a film, in VASP, 4 runs (10 to 11 atoms): 599 to 3,504 s each on 16 vCPUs (AMD EPYC, Intel Xeon).", "r²SCAN single point of a film, in VASP, 7 runs (10 to 11 atoms): 527 to 2,999 s each on 16 vCPUs (AMD EPYC, Intel Xeon).", "r²SCAN bands of a film, in VASP, 2 runs (10 to 11 atoms): 2,648 to 8,696 s each on 16 vCPUs (AMD EPYC, Intel Xeon).", "r²SCAN single point of a bulk crystal, in VASP (2 atoms): 169 s on 16 vCPUs (AMD EPYC).", "PBEsol bands of a film, in VASP, 2 runs (10 to 11 atoms): 855 to 2,590 s each on 16 vCPUs (AMD EPYC, Intel Xeon).", "PBEsol single point of a film, in VASP, 3 runs (10 to 11 atoms): 492 to 1,404 s each on 16 vCPUs (AMD EPYC).", "PBEsol single point of a bulk crystal, in VASP (2 atoms): 39 s on 16 vCPUs (Intel Xeon).", "RPBE bands of a film, in VASP, 2 runs (10 to 11 atoms): 1,141 to 2,275 s each on 16 vCPUs (AMD EPYC, Intel Xeon).", "RPBE single point of a film, in VASP, 3 runs (10 to 11 atoms): 448 to 1,798 s each on 16 vCPUs (AMD EPYC, Intel Xeon).", "RPBE single point of a bulk crystal, in VASP (2 atoms): 88 s on 16 vCPUs (AMD EPYC).", "r²SCAN relaxation of a molecule, in VASP, 2 runs (2 atoms): 21 to 35 s each on 16 vCPUs (AMD EPYC).", "r²SCAN single point of a molecule, in VASP (2 atoms): 20 s on 16 vCPUs (AMD EPYC).", "PBEsol relaxation of a molecule, in VASP, 2 runs (2 atoms): 8 to 25 s each on 16 vCPUs (AMD EPYC, Intel Xeon).", "PBEsol single point of a molecule, in VASP (2 atoms): 11 s on 16 vCPUs (AMD EPYC).", "RPBE relaxation of a molecule, in VASP, 2 runs (2 atoms): 7 to 18 s each on 16 vCPUs (AMD EPYC, Intel Xeon).", "RPBE single point of a molecule, in VASP (2 atoms): 19 s on 16 vCPUs (AMD EPYC)."]}